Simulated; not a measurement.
{"formula": "ZnS", "space_group": "P6_3mc", "property": "point defect", "of": {"defect": "Al on Zn's site", "site": ["Zn", "2a", 0, 0, 0]}, "method": {"name": "HSE06 supercell at one k-point, with the atoms relaxed from where r²SCAN left them after a search in PBEsol, and corrected for its size, with r²SCAN's changes of energy in a larger supercell of 112 atoms", "program": "VASP 6.6.1, with our DFT code for the band gap and the permittivities, and pydefect 0.10.1 for the correction", "known_error": "Twenty donors' levels were 0.13 eV from measured ones on average, but the eight deeper than 0.1 eV were 0.3 off and the worst 1.2; those tests had no larger supercell and no relaxation in the hybrid."}, "notes": ["Only the nearest neighbours are listed, so longer bonds may be left out. An element's sites are numbered in the order in which the structure lists them.", "The remaining notes are on the crystal's structure and ground state.", "The gap in r²SCAN is typically 20 to 30% too narrow, by our tests."], "caution": "Some of these results are doubtful; see the notes after them.", "values": {"host_band_gap_eV": 3.4, "stable_charges": [1, 0], "transition_levels": [{"charges": "+1/0", "above_valence_band_eV": 3.37, "below_conduction_band_eV": 0.04, "kind": "shallow donor"}]}, "measured": ["Measured on ZnS (phase not stated): defect level below the conduction band 0.074 eV (single crystal, for Al, shallow donor, thermal ionisation energy).", "Measured on ZnS (phase not stated): defect level below the conduction band 180 meV, or 0.18 eV (for Al, donor).", "Measured on ZnS (phase not stated): defect level below the conduction band 0.1 eV (for Al, donor, Al on Zn site).", "Measured on ZnS (phase not stated): defect level below the conduction band 0.1 eV (for Al, donor, approximate)."], "structure": {"cell": {"a": 3.809, "c": 12.466}, "sites": [["Zn", "2a", 0, 0, 0], ["Zn", "2b", "1/3", "2/3", 0.2499], ["S", "2a", 0, 0, 0.1871], ["S", "2b", "1/3", "2/3", 0.4375]], "relaxed_in": "r²SCAN", "starting_structure": "a measured one from the Crystallography Open Database"}, "ground_state": {"method": "r²SCAN", "program": "our DFT code", "energy_above_hull_meV_per_atom": 0, "magnetic_order": "none"}, "notes_on_the_results": {"notes": ["Charges from +1 to −1 were calculated, in a supercell of 56 atoms whose images lie 10.1 Å apart. There, at one mean-value k-point, away from Γ, VASP relaxed 21 defect structures with PBEsol, and then, with r²SCAN, the best at each charge that the defect held. A relaxation stops, often at its first step in the second functional, once it is predicted to gain under 4 meV more in the first or 8 meV in the second, and that gain is counted. One that runs out of steps may have up to 50 meV left. The size correction (after Kumagai and Oba) uses a static permittivity of 8.4 to 8.6 by axis. Each of two sites of Zn had its own search through the charges. The numbers here are for the site Zn1, on which the defect costs least in r²SCAN, to within 0.05 eV, at a charge of +1.", "VASP then relaxed the perfect cell and three of the defect's structures in HSE06, on the same lattice. The perfect cell's atoms moved by up to 0.01 Å, which gained 0.00 eV, and the defect's structures were given the same moves beforehand. The valence-band top is the perfect cell's highest level, moved by r²SCAN's step from its k-point to the true top, and the gap of 3.4 eV is HSE06's by our DFT code.", "With r²SCAN, VASP also relaxed the states that are stable or nearly so in a larger supercell, of 112 atoms whose images lie 13.2 Å apart, and corrected them likewise. That changed their energies by 0.00 eV at +1. HSE06 wasn't run in that cell, and its energies at those charges are given the same changes.", "As the Fermi level rises through the gap, the defect's charge goes from +1 to 0. (+1/0) is shallow: no deeper state of its electron was found, and a hydrogen-like model with a calculated band mass of 0.2 free-electron masses binds it by roughly 0.039 eV. No negative state was found to be stable in the gap (though the crossing (+1/−1) lies only 0.27 eV inside the conduction band).", "Counting from the valence-band top, the study from r²SCAN's energies, in the same gap, has (+1/0) shallow, about 0.039 eV from the conduction-band bottom by a hydrogen-like model.", "At a charge of +1, it has 4 S at 2.27 Å, where Zn had 4 S at 2.33 Å.", "At a charge of −1 it can rearrange, but the best such structure that was found misses being stable by 0.58 eV where it comes nearest: it has 4 S at 2.32 to 2.52 Å and 2 Zn at 2.61 to 2.81 Å, where Zn had 4 S at 2.33 Å, and lies 0.5 Å off the site, and one Zn atom has moved 0.9 Å towards the defect's site.", "In HSE06 some of the charge is in a band at a charge of 0, so that state is left out.", "The defect's own relaxation in HSE06 gained 0.03 eV at +1 and 0.03 eV at −1.", "The levels on the other site are only for information, and are from r²SCAN's energies in the first supercell, counted from HSE06's valence-band top. On Zn2 it costs 0.02 eV more in mid-gap, and has (+1/0) shallow, about 0.039 eV from the conduction-band bottom by a hydrogen-like model.", "These further numbers aren't settled. A state at a charge of 0 isn't counted, since some of the charge is in a band. If it is counted, then by HSE06's own states, at +1, 0 and −1, (+1/0) lies 0.56 eV inside the conduction band. The energy of so spread an electron depends on the cell. At its one k-point, the perfect crystal's lowest empty level lies 0.95 eV above the conduction-band bottom, and the electron gains up to 0.12 eV by exchange with itself.", "A shallow level's depth isn't the hybrid's own, since the model takes its mass and permittivity from the study in r²SCAN. HSE06 often makes so wide a gap too narrow, by a few tenths of an eV or, in the widest, by over 2 eV, so levels may lie further from one edge or both than is given, and one just inside the true gap may be missed.", "Another form of this crystal is 1 meV per atom lower, so this one may be unstable to a distortion that this supercell can't hold."]}, "run_times": {"this_property": ["Our DFT code, r²SCAN single point (8 atoms, 72 k-points): 7 s on 4 vCPUs (AMD EPYC).", "Our DFT code, HSE06 single point (8 atoms, 72 k-points): 16 s on 16 vCPUs (AMD EPYC).", "Our DFT code, r²SCAN single point with band energies (8 atoms, 192 k-points, bands at 4 k-points): 6 s on 4 vCPUs (AMD EPYC).", "Our DFT code, r²SCAN DFPT Γ-point phonons, permittivity and Born charges with their ground state (8 atoms, 147 k-points, further k-points of its own for the field's response): 23 s on 16 vCPUs (AMD EPYC).", "pydefect, finite-size charge corrections, 28 runs: 2 to 4 s each on 4 vCPUs (AMD EPYC), summing to 68 s.", "Its runs, timed or not, include those on the perfect crystal, and the semilocal search for the defect's structures."]}}